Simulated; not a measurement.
{"material": "amorphous Si₆₈Li₂₁Y₁₁ oxide", "nominal_atomic_percent": {"Li": 7.98, "O": 61.98, "Si": 25.86, "Y": 4.18}, "how_its_cells_were_made": "The learned potential PET-MAD-S 1.6 cooled 6 melts of about 99 atoms (starting temperature 4300 to 4500 K) at 120 K/ps, with its pressure corrected to DFT's, to 45% of their starting temperature, and then to 300 K in a few ps. VASP, in r²SCAN+rVV10 without spin, then relaxed each glass's atoms and volume at 0 K. Springs kept the hot anions from pairing. So fast a quench leaves more disorder than a real glass has, and the composition may really crystallise or unmix.", "cell": "Number 3 of 6. One cell's values scatter about the glass's.", "atoms_in_the_cell": {"Li": 8, "O": 62, "Si": 26, "Y": 4}, "structure": {"method": "A learned potential's quench, last relaxed in r²SCAN+rVV10 by our DFT code.", "cubic_cell_side_angstrom": 11.079, "positions_angstrom": {"Li": [[2.76, 2.51, 10.13], [6.69, 0.8, 4.65], [5.48, 1.44, 1.13], [6.33, 7.49, 2.5], [2.89, 1.09, 2.43], [7.93, 2.98, 6.43], [6.44, 6.43, 6.05], [0.38, 1.09, 0.76]], "O": [[4.54, 0.27, 2.16], [1.19, 10.27, 8.06], [6.5, 4.18, 6.47], [4.5, 6.79, 2.52], [8.35, 3.12, 8.43], [5.81, 9.14, 1.01], [6.88, 4.57, 10.38], [8.49, 7.6, 8.07], [1.0, 4.45, 1.88], [9.48, 4.81, 10.15], [5.45, 9.23, 3.46], [3.35, 8.98, 1.71], [5.14, 10.96, 7.95], [2.28, 1.97, 4.21], [7.78, 9.92, 7.28], [1.98, 6.85, 2.27], [4.29, 8.29, 5.64], [1.31, 1.6, 9.12], [0.03, 6.9, 8.02], [1.55, 7.64, 5.45], [0.15, 6.06, 3.91], [7.33, 0.73, 8.76], [10.95, 3.56, 8.29], [8.34, 4.49, 1.56], [4.25, 5.15, 9.07], [9.87, 7.32, 5.8], [9.84, 8.93, 0.69], [7.4, 2.08, 1.64], [3.53, 6.82, 0.03], [10.48, 6.54, 1.48], [7.06, 9.11, 9.73], [1.95, 10.75, 5.32], [9.62, 9.62, 9.28], [4.64, 3.0, 4.87], [0.64, 8.09, 10.19], [7.06, 1.43, 6.37], [8.45, 0.16, 3.93], [6.91, 8.02, 5.22], [5.26, 5.63, 4.85], [3.43, 3.51, 2.57], [10.98, 0.99, 4.2], [0.88, 1.9, 6.47], [5.54, 0.14, 10.6], [0.56, 10.65, 10.62], [2.53, 4.62, 4.81], [4.53, 2.16, 9.32], [9.97, 1.15, 8.09], [9.81, 0.97, 1.8], [9.11, 2.74, 3.52], [1.67, 5.73, 9.67], [3.15, 11.02, 9.74], [3.03, 4.18, 0.09], [5.96, 10.45, 5.68], [8.23, 6.76, 0.27], [2.54, 7.79, 8.3], [9.04, 1.69, 10.53], [1.91, 2.05, 1.01], [7.79, 10.77, 0.63], [8.29, 7.9, 2.59], [10.7, 8.73, 3.91], [6.8, 3.79, 3.72], [9.18, 5.27, 7.43]], "Si": [[8.17, 5.14, 0.04], [2.28, 3.56, 1.41], [4.61, 0.55, 9.32], [9.21, 7.55, 1.33], [7.9, 3.37, 2.62], [9.69, 6.81, 7.33], [0.11, 7.48, 4.75], [1.57, 11.05, 9.35], [6.57, 10.01, 10.96], [0.6, 5.95, 2.36], [8.65, 1.56, 8.94], [6.63, 0.09, 7.14], [8.23, 9.11, 8.6], [3.19, 5.51, 10.19], [0.26, 2.03, 7.93], [3.18, 3.33, 4.2], [9.6, 1.17, 3.46], [10.7, 9.28, 10.45], [4.73, 9.78, 2.11], [3.38, 7.35, 1.54], [1.26, 1.06, 5.11], [9.55, 4.26, 8.64], [1.29, 7.16, 9.01], [8.49, 1.1, 0.86], [5.62, 8.99, 5.08], [5.8, 4.15, 5.01]], "Y": [[3.35, 6.55, 4.45], [8.66, 9.07, 4.38], [2.53, 9.2, 6.69], [5.82, 3.83, 8.66]]}}, "density": {"method": "The volume that VASP's r²SCAN+rVV10 gave after the learned potential's quench.", "known_error": "It was 4% from the measured density (root mean square) in 45 oxide glasses and dense films.", "g_per_cm3": 2.6}, "thermal_conductivity": {"method": "Calculated by the harmonic theory of Allen and Feldman, in r²SCAN+rVV10 without spin, by our plane-wave PAW DFT code. That relaxed the cell's atoms again at its volume, to 0.003 eV/Å, and found its force constants by perturbation theory, at 500 eV and Γ. They were interpolated to 4×4×4 wavevectors, with the long-ranged forces of the Born charges. A mode's diffusivity sums its couplings to the others by the heat flux, and we gave that sum's delta function a Gaussian's standard deviation of 1.4 meV, which is four spacings of the lower half of the modes. The modes have Bose–Einstein statistics, and the structure is frozen at every temperature. Anharmonicity, the long free paths of sound waves, any electrons' heat and a film's interfaces are left out.", "known_error": "It usually reads low, and it failed its check on films. For about 55 bulk oxide glasses at room temperature, it gave a median 0.8 of the measured value, and 0.65 to 1.1 for eight in ten. About a quarter of those were measured as diffusivities, which we multiplied by our own heat capacities. For 19 oxide and nitride films the median was 0.8 too, but that range was 0.5 to 1.6, and it predicted the changes between one laboratory's films no better than assuming none. In–Zn and In–Ga–Zn oxides read 0.45 to 0.75, and no oxide of Hf or Zr could be checked. Other temperatures are nearly unchecked, and the cold values can be much lower still, as Si₃N₄'s was at 100 K.", "at_300_k_w_per_m_k": 0.801, "along_x_y_and_z_at_300_k_w_per_m_k": [0.823, 0.752, 0.828], "by_temperature_w_per_m_k": {"100 K": 0.402, "150 K": 0.554, "200 K": 0.661, "250 K": 0.741, "300 K": 0.801, "400 K": 0.885, "500 K": 0.938, "600 K": 0.974}}, "dielectric_response": {"method": "Perturbation theory in r²SCAN+rVV10 by our DFT code, on a shifted 2×2×2 mesh, with the ions' part from the harmonic modes at Γ. One soft mode can dominate that part in a cell.", "known_error": "These weren't themselves checked against measurements. In 356 oxide cells both constants were a median 2% above those of a method in VASP, whose static constant erred by about 25% against measured oxides. That one was 1.6 to 1.8 times too high for five of nine films with much La or Zr, and only 0.4 to 0.6 of the four highest measured constants, those of Nb₂O₅, SrTa₂O₆, LaLuO₃ and a bismuth borate.", "electronic_dielectric_constant": 2.4, "static_dielectric_constant": 5.92, "mean_born_charges_e": {"Li": 1.06, "O": -1.7, "Si": 3.2, "Y": 3.45}}, "run_times": ["r²SCAN+rVV10 relaxation, perturbation theory with a field and Allen–Feldman sums in our DFT code (100 atoms): 349 s on 16 vCPUs (AMD EPYC)."]}